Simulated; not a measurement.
{"formula": "Zn2Cr2O7", "space_group": "C2/c", "property": "band gap", "method": {"name": "HSE06, without phonons or spin–orbit coupling", "program": "dft", "known_error": "In our tests on 44 magnetic insulators of 3d metals, HSE06 missed the measured gap, mostly an edge of absorption, by 0.7 eV on average, and was usually too wide."}, "notes": ["The least direct gap is taken within one spin.", "HSE06's band edges were sought on its k-mesh, at points where the ground state's bands lie at or near their edges, and where its own levels pointed to a narrower gap. So a place that symmetry doesn't fix is usually taken from those bands, and is only rough.", "HSE06 can hold up moments and open a false gap in a compound that is really a metal, as many with one d electron or a mixed valence are.", "Coordinates of k are in the reciprocal axes of the conventional cell.", "The remaining notes are on the crystal's structure and ground state.", "r²SCAN+U can choose the wrong magnetic order, or give one to a crystal that really has none."], "caution": "The crystal's structure or ground state is in some doubt; see the notes after the results.", "structure": {"cell": {"a": 7.151, "b": 8.328, "c": 9.899, "beta": 109.38}, "sites": [["Zn", "8f", 0.044, 0.1786, 0.484], ["Cr", "8f", 0.2079, 0.5026, 0.7041], ["O", "4e", 0, 0.5419, 0.25], ["O", "8f", 0.0989, 0.0143, 0.6382], ["O", "8f", 0.1669, 0.3311, 0.1091], ["O", "8f", 0.2382, 0.3431, 0.6049]], "relaxed_in": "r²SCAN+U (U = 1 eV on Cr)", "starting_structure": "a calculated one from the Alexandria database"}, "values": {"band_gap_eV": 1.59, "gap_type": "indirect, but nearly direct", "valence_top_at": "Γ", "conduction_bottom_at": "near k = (0, 0.24, 0)", "least_direct_gap_eV": 1.61, "least_direct_gap_at": "near k = (0, 0.12, 0)", "sizes_of_the_largest_moments_within_atomic_spheres_μB": {"Cr": 0.79}}, "ground_state": {"method": "r²SCAN+U", "program": "dft", "energy_above_hull_meV_per_atom": 108, "band_gap_eV": 0.0, "magnetic_order": "ferromagnetic"}, "notes_on_the_results": {"notes": ["At their nearest, the two edges' k-points lie 0.18 Å⁻¹ apart.", "Both edges belong to the majority spin.", "The structure was relaxed as a metal's, since r²SCAN+U leaves it no gap.", "The remaining notes are on the crystal's structure and ground state.", "The crystal comes out as a metal with its U, which suits insulators: a U favours moments, and an order of charges or orbitals that would open a gap can be missed."]}, "run_times": {"this_property": ["HSE06 single point with band energies, 2 runs (22 atoms, 60 k-points, spin-polarised): 1.9 min (bands at 8 k-points) and 1.9 min (bands at 16 k-points) on 16 vCPUs (AMD EPYC)."]}}